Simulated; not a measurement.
{"formula": "BaBr4", "space_group": "P-1", "property": "spin–orbit splittings at the band edges", "method": {"name": "r²SCAN with spin–orbit coupling", "program": "dft", "known_error": "In our tests on 11 semiconductors with no atom heavier than tellurium, r²SCAN's split-off energies were typically 5% under the measured ones (in Carrier and Wei, arXiv:cond-mat/0403409), while its gaps are usually too narrow, and its spin splittings have had only one test against measurement (Sakano et al., arXiv:1205.3005)."}, "notes": ["The bands, and so the gap, were made self-consistent with spin–orbit coupling, with no atom moved.", "The crystal has an inversion, which with time reversal keeps every level twofold, so no band's spins are split.", "Coordinates of k are in the reciprocal axes of the conventional cell.", "The remaining notes are on the crystal's structure and ground state.", "The gap of a halide in r²SCAN+rVV10 is typically 25 to 35% too narrow, by our tests."], "structure": {"cell": {"a": 5.299, "b": 8.267, "c": 8.009, "alpha": 109.97, "beta": 90.38, "gamma": 94.83}, "sites": [["Ba", "2i", 0.2281, 0.3774, 0.1978], ["Br", "2i", 0.0801, 0.0106, 0.7737], ["Br", "2i", 0.2444, 0.3786, 0.6032], ["Br", "2i", 0.2857, 0.7075, 0.0563], ["Br", "2i", 0.3994, 0.8382, 0.6073]], "relaxed_in": "r²SCAN+rVV10", "starting_structure": "a calculated one from the Alexandria database"}, "values": {"r²SCAN_gap_without_the_coupling_eV": 2.13, "r²SCAN_gap_with_the_coupling_eV": 2.08, "valence_top_at": "zone-boundary point k = (0.5, −0.5, 0.5)", "conduction_bottom_at": "near k = (−0.2, 0.01, 0.24)", "valence_spin_splitting_meV": 0, "valence_spin_splitting_coefficient_α_eV_Å": 0, "conduction_spin_splitting_meV": 0, "conduction_spin_splitting_coefficient_α_eV_Å": 0}, "ground_state": {"method": "r²SCAN+rVV10", "program": "dft", "energy_above_hull_meV_per_atom": 25, "magnetic_order": "none"}, "notes_on_the_results": {"notes": ["Without the coupling, neither edge is a threefold level that lies clear of the other bands, so no split-off energy is given."]}, "run_times": {"this_property": ["r²SCAN single point (10 atoms, 36 k-points): 7 s on 4 vCPUs (Intel Xeon).", "r²SCAN single point (10 atoms, 128 k-points): 7 s on 16 vCPUs (Intel Xeon).", "r²SCAN single point with band energies, 2 runs (10 atoms, 36 k-points): 7 s (bands at 53 k-points) and 8 s (bands at 113 k-points) on 16 vCPUs (Intel Xeon).", "r²SCAN single point with band energies, 2 runs (10 atoms, 36 k-points): 12 s (bands at 30 k-points) and 15 s (bands at 15 k-points) on 4 vCPUs (Intel Xeon).", "r²SCAN+SOC single point with band energies (10 atoms, 36 k-points, with a search for the band edges over many further k-points): 15 s on 16 vCPUs (Intel Xeon).", "Together these used 12 vCPU-minutes."]}}